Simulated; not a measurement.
{"formula": "Li3BO3", "space_group": "P2_1/c", "property": "the electronic and static permittivities, Born charges and optical vibrations at Γ", "method": {"name": "a repeat of the dielectric response, starting from the crystal as relaxed in r²SCAN", "program": "VASP 6.6.1", "run_in": "r²SCAN", "the_first_calculation_was_run_in": "r²SCAN", "as_run": ["VASP calculated the response to a field from finite fields, and the vibrations at Γ from displacements in r²SCAN, for the crystal as our DFT code relaxed it."], "by_quantity": ["birefringence: r²SCAN, of the electrons alone, at long wavelengths; in size", "refractive index: r²SCAN, of the electrons alone, at long wavelengths"], "the_first_calculation_in_general": "Perturbation theory gives the electronic permittivity and, except in most magnets, the Born charges. Where it can't take the ground state's functional, another stands in. Harmonic vibrations give the ions' part. Against measurements, r²SCAN's electronic permittivity was typically 5% off (HSE06's 2%), at worst 31% high or 66% low, and the top frequency 3%. Across 120 crystals, r²SCAN's static permittivity was typically 4% off below 20, and 21% above. Our DFT code gives the electrons' response and force constants. A repeat uses VASP. Our own scripts take slopes where runs give only forces or Berry phases, impose symmetry and sum rules, find the modes, and apply Gonze and Lee's formulas.", "caveats": ["VASP's response to a field is on a fixed k-mesh, and unlike our DFT code's has no test of its own error."]}, "notes": ["VASP calculated the response to a field from finite fields, and the vibrations at Γ from displacements in r²SCAN, for the crystal as our DFT code relaxed it.", "VASP's response to a field is on a fixed k-mesh, and unlike our DFT code's has no test of its own error. We set its finite fields up to 2.5 times as strong as those from which VASP warns of tunnelling."], "structure": {"cell": {"a": 3.24, "b": 9.143, "c": 8.272, "beta": 101}, "sites": [["Li", "4e", 0.0087, 0.2324, 0.4826], ["Li", "4e", 0.2239, 0.0231, 0.8879], ["Li", "4e", 0.4076, 0.5729, 0.8671], ["B", "4e", 0.302, 0.1861, 0.2458], ["O", "4e", 0.1363, 0.1736, 0.7215], ["O", "4e", 0.2725, 0.0935, 0.1118], ["O", "4e", 0.4728, 0.1375, 0.4015]], "relaxed_in": "r²SCAN", "starting_structure": "a measured one from the Crystallography Open Database"}, "values": {"electronic_permittivity": 2.54, "static_permittivity": 6.4, "refractive_index": 1.592, "birefringence": 0.067, "lowest_optical_vibration_at_Γ_in_cm⁻¹": 121, "highest_vibration_at_Γ_without_the_longitudinal_shift_in_cm⁻¹": 1369, "highest_vibration_at_Γ_with_the_longitudinal_shift_in_cm⁻¹": 1389}, "notes_on_the_results": {"notes": ["Electronic permittivity ε∞, with the ions held: 2.55 along b, and from 2.42 to 2.63 in the plane of a and c, with a mean of 2.54. Well below the gap and above the vibrations, the mean gives a refractive index of 1.592, and the birefringence is 0.067.", "Born charges in e, as means over directions, with their range over an element's sites: Li +0.98 to +1.04, B +1.90, O −1.65 to −1.62.", "Static permittivity, with the ions free and the cell held: 5.96 along b, and from 5.14 to 8.22 in the plane of a and c, with a mean of 6.44. Of the 3.91 that the ions add to the mean, 0.49 comes from the vibration at 204 cm⁻¹ (kinetic energy 57% O and 42% Li), 0.47 from that at 404 cm⁻¹ (82% Li and 14% O) and 0.40 from that at 498 cm⁻¹ (84% Li and 16% O). The polar vibrations' mean frequency, weighted by what each adds and taken over inverse squares, is 350 cm⁻¹. That leaves out those under 204 cm⁻¹, which together add only 0.08.", "Optical vibrations at Γ, without the longitudinal shift, run from 121 to 1369 cm⁻¹, and number 81. The lowest one's kinetic energy is 67% O, 23% Li and 11% B, and the highest one's 71% B and 28% O. With the field that a long polar wave brings, the highest frequency in any direction is 1389 cm⁻¹."]}, "run_times": {"this_calculation": ["VASP, r²SCAN finite-field permittivity and Born charges with their ground state (28 atoms, 36 k-points): 20 min on 16 vCPUs (Intel Xeon).", "VASP, r²SCAN forces in one displaced cell for Γ phonons, 42 runs (28 atoms, 48 k-points): 99 s to 5.7 min each on 16 vCPUs, summing to 1.9 h.", "Together these used 36 vCPU-hours."]}}